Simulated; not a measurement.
{"formula": "Ca2SnBi4", "space_group": "I4/mmm", "property": "Bader charges", "method": {"name": "r²SCAN+rVV10, with Bader's analysis of the density", "program": "our DFT code", "known_error": "In our tests on over 100 crystals, our DFT code's and VASP's mean charges of an element differed by 0.01 e in the median, and by about 0.3 e at most, in perchlorates, where our DFT code's match a calculation with all the electrons."}, "notes": ["A Bader charge is not an oxidation state: in a salt it's usually smaller, and in an alloy it also counts how the atoms share the space.", "Our own script averages the atoms' charges, and gives any maximum of the density on a bond between two like atoms of a non-metal or metalloid to those atoms.", "Electrons between the atoms, as in an electride, count as an atom's unless the density has a maximum there.", "The values leave out spin–orbit coupling."], "structure": {"cell": {"a": 6.815, "c": 9.542}, "sites": [["Ca", "4c", 0, 0.5, 0], ["Sn", "2a", 0, 0, 0], ["Bi", "8f", 0.25, 0.25, 0.25]], "relaxed_in": "r²SCAN+rVV10", "starting_structure": "a calculated one from the Alexandria database"}, "values": {"mean_charges_e": {"Ca": 1.38, "Sn": -0.25, "Bi": -0.63}, "mean_basin_volumes_Å3": {"Ca": 15.5, "Sn": 29.9, "Bi": 40.2}}, "ground_state": {"method": "r²SCAN+rVV10", "program": "our DFT code", "energy_above_hull_meV_per_atom": 81, "magnetic_order": "none"}, "run_times": {"this_property": ["Our DFT code, r²SCAN+rVV10 single point with Bader charges (7 atoms, 384 k-points): 21 s on 4 vCPUs (AMD EPYC)."]}}